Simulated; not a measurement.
{"formula": "La2PdCu3P4", "space_group": "P-4m2", "property": "plasma frequency and Fermi velocity", "method": {"name": "r²SCAN", "program": "The DFT code and BoltzTraP2 26.3.1", "known_error": "In our tests on 28 metals, its plasma frequencies missed the measured ones by 13% in the median and were mostly too high, most of all in the magnets Fe and FeSn, at 1.7 and 2.6 times the measured."}, "notes": ["BoltzTraP2 interpolated the bands from 312 irreducible k-points. The sums over the Fermi surface are at 300 K, without spin–orbit coupling. The plasma frequency is Drude's, unscreened. All electrons are taken to have one mean free path λ, which isn't calculated. Correlations that make electrons heavier are left out."], "values": {"plasma_frequency_eV": 3.96, "rms_fermi_velocity_1e5_m_per_s": 5.81, "resistivity_times_mean_free_path_1e-16_ohm_m2": 20.4, "lowest_plasma_frequency_eV": 1.97, "highest_plasma_frequency_eV": 4.65, "resistivity_times_mean_free_path_along_best_axis_1e-16_ohm_m2": 15.5, "resistivity_times_mean_free_path_along_worst_axis_1e-16_ohm_m2": 55.5}, "structure": {"cell": {"a": 4.237, "c": 9.491}, "sites": [["La", "2g", 0, 0.5, 0.2533], ["Pd", "1a", 0, 0, 0], ["Cu", "1b", 0.5, 0.5, 0], ["Cu", "2g", 0, 0.5, 0.615], ["P", "1c", 0.5, 0.5, 0.5], ["P", "1d", 0, 0, 0.5], ["P", "2g", 0, 0.5, 0.862]], "relaxed_in": "r²SCAN", "starting_structure": "a calculated one from the Alexandria database"}, "ground_state": {"method": "r²SCAN", "program": "dft", "energy_above_hull_meV_per_atom": 31, "magnetic_order": "none"}, "notes_on_the_results": {"notes": ["The plasma frequency is 4.65 eV in the ab plane and 1.97 along c, with a root mean square of 3.96. On their own k-mesh, these sums have 0.30 states per eV and atom at the Fermi level.", "The resistivity times λ is 15.5 × 10⁻¹⁶ Ω m² in the ab plane and 55.5 along c, with a harmonic mean of 20.4."]}, "run_times": {"this_property": ["r²SCAN single point with band energies (10 atoms, 294 k-points, bands at 56 k-points): 29 s on 4 vCPUs (AMD EPYC).", "r²SCAN single point with band energies, 4 runs (10 atoms, 294 k-points): from 10 s (bands at 126 k-points) to 23 s (bands at 320 k-points) on 16 vCPUs (AMD EPYC), summing to 73 s.", "BoltzTraP2, band interpolation and Boltzmann transport, 3 runs (10 atoms, 5 bands): from 5 s (56 irreducible k-points) to 6 s (126 irreducible k-points) on 4 vCPUs (AMD EPYC), summing to 16 s.", "Together these used 22 vCPU-minutes."]}}